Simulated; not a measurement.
{"material": "amorphous B₀.₇Si₀.₃O₁.₆₅ on GaN", "family": "amorphous insulators on GaN and silicon carbide", "design": {"channel": "GaN", "host": "B", "guest": "Si", "share": 0.3, "nitrogen": 0}, "what": "one periodic stack of amorphous B₀.₇Si₀.₃O₁.₆₅ and GaN(0001), with two interfaces", "formula": "Ga120B34H18N120O90Si15", "method": "Quenched from the melt with the learned potential PET-MAD, and partly relaxed in r²SCAN with the channel's inner planes held. The barriers use this stack's line-up, HSE06 edges for the channel, and dielectric-dependent PBE0 edges for the vibrating glass. The channel is two mirrored halves, whose backs are capped with hydrogen and face each other across a gap.", "check_against_measurements": {"summary": "Barriers for holes were compared with 18 photoemission values from three groups, mostly of simple oxides on GaN. A change of insulator within one group's values was 0.63 eV off, against 1.03 eV for predicting no change, but among the metal oxides alone it was hardly better than predicting no change. Barriers for electrons failed the same check (1.6 eV off, no better than no change), and oxynitrides, the interface's own dipole and the other properties are unchecked.", "properties": {"barrier for holes": {"bar": "missed, with an error in a change of 0.63 eV, where 0.5 was allowed and predicting no change gives 1.03", "least_change_taken_as_resolved": "0.65 eV"}}, "failed": {"barrier for electrons": "an error in a change of 1.63 eV, against a bar of 0.50 and 1.60 for predicting no change"}}, "known_limit": "Against 12 measured cases on GaN and SiC, ten of this method's conduction edges were within about 0.8 eV, as often high as low. MgO's was about 3 eV too low, and that of an oxide of Al and Ti 1.5 eV too high. So a change in the barrier for electrons between insulators was no better than predicting none.", "caveats": ["By our own rule, a cell is partly crystallised if its cations' strongest Bragg peak is over half a perfect crystal's. Glassy ones have 0.15 to 0.4 of it, and some lie between.", "The hybrid's gaps of these glasses can miss those of real films by about 2 eV either way. Silica's is 9.9 eV against a measured 8.9 (Afanas'ev and Stesmans, 2000), and MgO's barriers on GaN are 2.3 eV for holes and 0.1 for electrons, against a measured 1.2 and 2.8 (Supardan and colleagues, 2019)."], "quench_ps": 13.8, "partly_crystallised": false, "strongest_bragg_peak_of_the_cations": 0.187, "barriers_ev": {"electrons": 5.508, "holes": 1.546}, "r2scan_gap_at_one_k_point_ev": 0.141, "largest_force_left_ev_angstrom": 0.217, "structure_from_learned_potential": {"lattice_angstrom": [[9.567, 5.524, 0.0], [-9.567, 5.524, 0.0], [0.0, 0.0, 47.614]], "sites_fractional": [["Ga", 0.9991, 0.496, 0.5819], ["Ga", 0.164, 0.8322, 0.5858], ["Ga", 0.0092, 0.9941, 0.5899], ["Ga", 0.1684, 0.3309, 0.5892], ["Ga", 0.3319, 0.6656, 0.5897], ["Ga", 0.3333, 0.1728, 0.5893], ["Ga", 0.5005, 0.5017, 0.5867], ["Ga", 0.6695, 0.8293, 0.5899], ["Ga", 0.4966, 0.9979, 0.5912], ["Ga", 0.6547, 0.3233, 0.5895], ["Ga", 0.8324, 0.6617, 0.5863], ["Ga", 0.8371, 0.1683, 0.5897], ["N", 0.165, 0.6651, 0.5742], ["N", 0.3331, 0.004, 0.5762], ["N", 0.1655, 0.1642, 0.5753], ["N", 0.3318, 0.5013, 0.576], ["N", 0.5037, 0.8325, 0.5773], ["N", 0.4971, 0.3341, 0.5741], ["N", 0.6684, 0.6689, 0.5741], ["N", 0.8384, 0.9976, 0.579], ["N", 0.6651, 0.1606, 0.5769], ["N", 0.8272, 0.4888, 0.5759], ["N", 0.9974, 0.827, 0.5739], ["N", 0.0041, 0.3323, 0.5746], ["Ga", 0.1679, 0.6675, 0.5332], ["Ga", 0.3347, 0.0022, 0.5348], ["Ga", 0.167, 0.1662, 0.5346], ["Ga", 0.3328, 0.5002, 0.5347], ["Ga", 0.501, 0.8336, 0.5354], ["Ga", 0.4993, 0.3331, 0.5339], ["Ga", 0.6664, 0.6675, 0.5338], ["Ga", 0.8342, 0.9993, 0.5357], ["Ga", 0.6661, 0.1654, 0.5354], ["Ga", 0.8308, 0.498, 0.5338], ["Ga", 0.9997, 0.8332, 0.5336], ["Ga", 0.0008, 0.3316, 0.5336], ["N", 0.0, 0.5, 0.5213], ["N", 0.1667, 0.8333, 0.5213], ["N", 0.0, 0.0, 0.5213], ["N", 0.1667, 0.3333, 0.5213], ["N", 0.3333, 0.6667, 0.5213], ["N", 0.3333, 0.1667, 0.5213], ["N", 0.5, 0.5, 0.5213], ["N", 0.6667, 0.8333, 0.5213], ["N", 0.5, 0.0, 0.5213], ["N", 0.6667, 0.3333, 0.5213], ["N", 0.8333, 0.6667, 0.5213], ["N", 0.8333, 0.1667, 0.5213], ["Ga", 0.0, 0.5, 0.4802], ["Ga", 0.1667, 0.8333, 0.4802], ["Ga", 0.0, 0.0, 0.4802], ["Ga", 0.1667, 0.3333, 0.4802], ["Ga", 0.3333, 0.6667, 0.4802], ["Ga", 0.3333, 0.1667, 0.4802], ["Ga", 0.5, 0.5, 0.4802], ["Ga", 0.6667, 0.8333, 0.4802], ["Ga", 0.5, 0.0, 0.4802], ["Ga", 0.6667, 0.3333, 0.4802], ["Ga", 0.8333, 0.6667, 0.4802], ["Ga", 0.8333, 0.1667, 0.4802], ["N", 0.1667, 0.6667, 0.4667], ["N", 0.3333, 1.0, 0.4667], ["N", 0.1667, 0.1667, 0.4667], ["N", 0.3333, 0.5, 0.4667], ["N", 0.5, 0.8333, 0.4667], ["N", 0.5, 0.3333, 0.4667], ["N", 0.6667, 0.6667, 0.4667], ["N", 0.8333, 1.0, 0.4667], ["N", 0.6667, 0.1667, 0.4667], ["N", 0.8333, 0.5, 0.4667], ["N", 0.0, 0.8333, 0.4667], ["N", 1.0, 0.3333, 0.4667], ["Ga", 0.1667, 0.6667, 0.4256], ["Ga", 0.3333, 1.0, 0.4256], ["Ga", 0.1667, 0.1667, 0.4256], ["Ga", 0.3333, 0.5, 0.4256], ["Ga", 0.5, 0.8333, 0.4256], ["Ga", 0.5, 0.3333, 0.4256], ["Ga", 0.6667, 0.6667, 0.4256], ["Ga", 0.8333, 1.0, 0.4256], ["Ga", 0.6667, 0.1667, 0.4256], ["Ga", 0.8333, 0.5, 0.4256], ["Ga", 0.0, 0.8333, 0.4256], ["Ga", 1.0, 0.3333, 0.4256], ["N", 0.0, 0.5, 0.4122], ["N", 0.1667, 0.8333, 0.4122], ["N", 0.0, 0.0, 0.4122], ["N", 0.1667, 0.3333, 0.4122], ["N", 0.3333, 0.6667, 0.4122], ["N", 0.3333, 0.1667, 0.4122], ["N", 0.5, 0.5, 0.4122], ["N", 0.6667, 0.8333, 0.4122], ["N", 0.5, 0.0, 0.4122], ["N", 0.6667, 0.3333, 0.4122], ["N", 0.8333, 0.6667, 0.4122], ["N", 0.8333, 0.1667, 0.4122], ["Ga", 0.0, 0.5, 0.3711], ["Ga", 0.1667, 0.8333, 0.3711], ["Ga", 0.0, 0.0, 0.3711], ["Ga", 0.1667, 0.3333, 0.3711], ["Ga", 0.3333, 0.6667, 0.3711], ["Ga", 0.3333, 0.1667, 0.3711], ["Ga", 0.5, 0.5, 0.3711], ["Ga", 0.6667, 0.8333, 0.3711], ["Ga", 0.5, 0.0, 0.3711], ["Ga", 0.6667, 0.3333, 0.3711], ["Ga", 0.8333, 0.6667, 0.3711], ["Ga", 0.8333, 0.1667, 0.3711], ["N", 0.1667, 0.6667, 0.3576], ["N", 0.3333, 1.0, 0.3576], ["N", 0.1667, 0.1667, 0.3576], ["N", 0.3333, 0.5, 0.3576], ["N", 0.5, 0.8333, 0.3576], ["N", 0.5, 0.3333, 0.3576], ["N", 0.6667, 0.6667, 0.3576], ["N", 0.8333, 1.0, 0.3576], ["N", 0.6667, 0.1667, 0.3576], ["N", 0.8333, 0.5, 0.3576], ["N", 0.0, 0.8333, 0.3576], ["N", 1.0, 0.3333, 0.3576], ["H", 0.3333, 1.0, 0.3362], ["H", 0.1667, 0.1667, 0.3362], ["H", 0.3333, 0.5, 0.3362], ["H", 0.5, 0.8333, 0.3362], ["H", 0.6667, 0.6667, 0.3362], ["H", 0.6667, 0.1667, 0.3362], ["H", 0.8333, 0.5, 0.3362], ["H", 0.0, 0.8333, 0.3362], ["H", 1.0, 0.3333, 0.3362], ["Ga", 0.0011, 0.4971, 0.9976], ["Ga", 0.1729, 0.8344, 0.9993], ["Ga", 0.9997, 0.9981, 0.0052], ["Ga", 0.1673, 0.3302, 0.0027], ["Ga", 0.3262, 0.6489, 0.9975], ["Ga", 0.3424, 0.1719, 0.9972], ["Ga", 0.4965, 0.493, 0.0019], ["Ga", 0.6605, 0.8307, 0.9992], ["Ga", 0.5009, 0.9924, 0.998], ["Ga", 0.665, 0.3261, 0.9991], ["Ga", 0.8292, 0.6632, 0.0051], ["Ga", 0.8329, 0.1666, 0.9984], ["N", 0.1643, 0.6627, 0.0115], ["N", 0.3379, 0.0025, 0.012], ["N", 0.1693, 0.1606, 0.0134], ["N", 0.3334, 0.495, 0.0157], ["N", 0.4899, 0.8207, 0.013], ["N", 0.5056, 0.3313, 0.0146], ["N", 0.6654, 0.6667, 0.0132], ["N", 0.8327, 0.9988, 0.0124], ["N", 0.6652, 0.1602, 0.0133], ["N", 0.8355, 0.4988, 0.0122], ["N", 0.0001, 0.8301, 0.0131], ["N", 0.9979, 0.3334, 0.0134], ["Ga", 0.1669, 0.6655, 0.0535], ["Ga", 0.3356, 0.0018, 0.0534], ["Ga", 0.1694, 0.1674, 0.055], ["Ga", 0.3338, 0.5008, 0.0554], ["Ga", 0.4973, 0.8314, 0.0537], ["Ga", 0.5007, 0.3325, 0.0547], ["Ga", 0.6649, 0.6668, 0.055], ["Ga", 0.8318, 0.0005, 0.0546], ["Ga", 0.6658, 0.1652, 0.0539], ["Ga", 0.8336, 0.4978, 0.0545], ["Ga", 0.0015, 0.833, 0.0555], ["Ga", 0.9991, 0.3335, 0.0543], ["N", 0.0, 0.5, 0.068], ["N", 0.1667, 0.8333, 0.068], ["N", 0.0, 0.0, 0.068], ["N", 0.1667, 0.3333, 0.068], ["N", 0.3333, 0.6667, 0.068], ["N", 0.3333, 0.1667, 0.068], ["N", 0.5, 0.5, 0.068], ["N", 0.6667, 0.8333, 0.068], ["N", 0.5, 0.0, 0.068], ["N", 0.6667, 0.3333, 0.068], ["N", 0.8333, 0.6667, 0.068], ["N", 0.8333, 0.1667, 0.068], ["Ga", 0.0, 0.5, 0.1091], ["Ga", 0.1667, 0.8333, 0.1091], ["Ga", 0.0, 0.0, 0.1091], ["Ga", 0.1667, 0.3333, 0.1091], ["Ga", 0.3333, 0.6667, 0.1091], ["Ga", 0.3333, 0.1667, 0.1091], ["Ga", 0.5, 0.5, 0.1091], ["Ga", 0.6667, 0.8333, 0.1091], ["Ga", 0.5, 0.0, 0.1091], ["Ga", 0.6667, 0.3333, 0.1091], ["Ga", 0.8333, 0.6667, 0.1091], ["Ga", 0.8333, 0.1667, 0.1091], ["N", 0.1667, 0.6667, 0.1225], ["N", 0.3333, 1.0, 0.1225], ["N", 0.1667, 0.1667, 0.1225], ["N", 0.3333, 0.5, 0.1225], ["N", 0.5, 0.8333, 0.1225], ["N", 0.5, 0.3333, 0.1225], ["N", 0.6667, 0.6667, 0.1225], ["N", 0.8333, 1.0, 0.1225], ["N", 0.6667, 0.1667, 0.1225], ["N", 0.8333, 0.5, 0.1225], ["N", 0.0, 0.8333, 0.1225], ["N", 1.0, 0.3333, 0.1225], ["Ga", 0.1667, 0.6667, 0.1636], ["Ga", 0.3333, 1.0, 0.1636], ["Ga", 0.1667, 0.1667, 0.1636], ["Ga", 0.3333, 0.5, 0.1636], ["Ga", 0.5, 0.8333, 0.1636], ["Ga", 0.5, 0.3333, 0.1636], ["Ga", 0.6667, 0.6667, 0.1636], ["Ga", 0.8333, 1.0, 0.1636], ["Ga", 0.6667, 0.1667, 0.1636], ["Ga", 0.8333, 0.5, 0.1636], ["Ga", 0.0, 0.8333, 0.1636], ["Ga", 1.0, 0.3333, 0.1636], ["N", 0.0, 0.5, 0.1771], ["N", 0.1667, 0.8333, 0.1771], ["N", 0.0, 0.0, 0.1771], ["N", 0.1667, 0.3333, 0.1771], ["N", 0.3333, 0.6667, 0.1771], ["N", 0.3333, 0.1667, 0.1771], ["N", 0.5, 0.5, 0.1771], ["N", 0.6667, 0.8333, 0.1771], ["N", 0.5, 0.0, 0.1771], ["N", 0.6667, 0.3333, 0.1771], ["N", 0.8333, 0.6667, 0.1771], ["N", 0.8333, 0.1667, 0.1771], ["Ga", 0.0, 0.5, 0.2182], ["Ga", 0.1667, 0.8333, 0.2182], ["Ga", 0.0, 0.0, 0.2182], ["Ga", 0.1667, 0.3333, 0.2182], ["Ga", 0.3333, 0.6667, 0.2182], ["Ga", 0.3333, 0.1667, 0.2182], ["Ga", 0.5, 0.5, 0.2182], ["Ga", 0.6667, 0.8333, 0.2182], ["Ga", 0.5, 0.0, 0.2182], ["Ga", 0.6667, 0.3333, 0.2182], ["Ga", 0.8333, 0.6667, 0.2182], ["Ga", 0.8333, 0.1667, 0.2182], ["N", 0.1667, 0.6667, 0.2316], ["N", 0.3333, 1.0, 0.2316], ["N", 0.1667, 0.1667, 0.2316], ["N", 0.3333, 0.5, 0.2316], ["N", 0.5, 0.8333, 0.2316], ["N", 0.5, 0.3333, 0.2316], ["N", 0.6667, 0.6667, 0.2316], ["N", 0.8333, 1.0, 0.2316], ["N", 0.6667, 0.1667, 0.2316], ["N", 0.8333, 0.5, 0.2316], ["N", 0.0, 0.8333, 0.2316], ["N", 1.0, 0.3333, 0.2316], ["H", 0.3333, 1.0, 0.2531], ["H", 0.1667, 0.1667, 0.2531], ["H", 0.3333, 0.5, 0.2531], ["H", 0.5, 0.8333, 0.2531], ["H", 0.6667, 0.6667, 0.2531], ["H", 0.6667, 0.1667, 0.2531], ["H", 0.8333, 0.5, 0.2531], ["H", 0.0, 0.8333, 0.2531], ["H", 1.0, 0.3333, 0.2531], ["O", 0.521, 0.9697, 0.9607], ["B", 0.6329, 0.4406, 0.6777], ["O", 0.0542, 0.6133, 0.7193], ["B", 0.3508, 0.8157, 0.7084], ["O", 0.2949, 0.6938, 0.626], ["B", 0.6211, 0.2232, 0.7613], ["O", 0.8624, 0.8919, 0.6762], ["B", 0.5183, 0.4896, 0.7361], ["O", 0.6781, 0.2912, 0.8175], ["O", 0.6966, 0.3309, 0.9615], ["O", 0.9858, 0.2026, 0.6747], ["B", 0.5189, 0.9436, 0.8947], ["Si", 0.7162, 0.2175, 0.8865], ["O", 0.4786, 0.9276, 0.7147], ["B", 0.1097, 0.2414, 0.6881], ["Si", 0.8158, 0.3106, 0.9466], ["B", 0.4589, 0.353, 0.9505], ["O", 0.8503, 0.205, 0.8007], ["O", 0.1897, 0.854, 0.9617], ["B", 0.044, 0.7303, 0.72], ["O", 0.6465, 0.0645, 0.8992], ["O", 0.7197, 0.5691, 0.8924], ["Si", 0.7166, 0.8755, 0.665], ["O", 0.5317, 0.5216, 0.6242], ["B", 0.4061, 0.2151, 0.7406], ["Si", 0.1269, 0.984, 0.7443], ["O", 0.2681, 0.1214, 0.7354], ["B", 0.8167, 0.192, 0.7727], ["B", 0.4415, 0.3305, 0.823], ["O", 0.5981, 0.561, 0.7582], ["O", 0.5456, 0.6374, 0.9137], ["O", 0.9101, 0.8094, 0.8018], ["B", 0.6064, 0.6986, 0.7074], ["O", 0.4812, 0.3319, 0.8501], ["O", 0.273, 0.8285, 0.6865], ["Si", 0.1848, 0.8317, 0.8424], ["O", 0.4828, 0.472, 0.9646], ["O", 0.6813, 0.141, 0.7634], ["O", 0.9682, 0.4712, 0.9546], ["O", 0.1746, 0.469, 0.8678], ["B", 0.5727, 0.8932, 0.9494], ["O", 0.3947, 0.946, 0.9004], ["B", 0.6726, 0.3913, 0.7985], ["O", 0.9772, 0.8485, 0.9494], ["O", 0.1821, 0.3168, 0.6267], ["O", 0.0833, 0.6663, 0.8402], ["O", 0.4332, 0.9454, 0.6277], ["Si", 0.6288, 0.5554, 0.9196], ["B", 0.9616, 0.544, 0.8431], ["B", 0.2408, 0.2655, 0.6439], ["O", 0.125, 0.27, 0.716], ["O", 0.2189, 0.2486, 0.6719], ["Si", 0.0818, 0.3143, 0.7457], ["O", 0.3063, 0.2962, 0.8165], ["B", 0.3129, 0.8223, 0.6295], ["O", 0.2042, 0.9778, 0.6647], ["Si", 0.282, 0.9931, 0.8948], ["O", 0.2734, 0.5747, 0.9616], ["B", 0.1227, 0.895, 0.9439], ["O", 0.6507, 0.1625, 0.7046], ["O", 0.7777, 0.6782, 0.8481], ["O", 0.6877, 0.7888, 0.6337], ["Si", 0.8854, 0.8426, 0.7074], ["O", 0.342, 0.2289, 0.6299], ["O", 0.7506, 0.6443, 0.9442], ["O", 0.3527, 0.1496, 0.8822], ["O", 0.5233, 0.3884, 0.9244], ["Si", 0.268, 0.3949, 0.798], ["O", 0.9992, 0.9742, 0.7251], ["O", 0.4884, 0.1617, 0.7488], ["O", 0.3844, 0.2197, 0.9603], ["O", 0.1988, 0.4563, 0.8192], ["B", 0.4082, 0.7963, 0.852], ["O", 0.9156, 0.2226, 0.7518], ["O", 0.0872, 0.5619, 0.9096], ["O", 0.1657, 0.3031, 0.7722], ["B", 0.7195, 0.2861, 0.6905], ["O", 0.4033, 0.5267, 0.784], ["Si", 0.2037, 0.5216, 0.8999], ["O", 0.5312, 0.3738, 0.8011], ["O", 0.8113, 0.2977, 0.6703], ["O", 0.5375, 0.849, 0.9209], ["B", 0.7866, 0.5921, 0.8675], ["O", 0.6837, 0.5794, 0.6704], ["B", 0.4823, 0.2825, 0.6403], ["B", 0.4782, 0.247, 0.8712], ["B", 0.0496, 0.8962, 0.7992], ["B", 0.4785, 0.7096, 0.9122], ["O", 0.7275, 0.023, 0.659], ["B", 0.5444, 0.5763, 0.7832], ["B", 0.1627, 0.5955, 0.7279], ["O", 0.1505, 0.9039, 0.8165], ["O", 0.5097, 0.3425, 0.6656], ["Si", 0.8543, 0.1879, 0.6579], ["O", 0.363, 0.6612, 0.8434], ["O", 0.1815, 0.8314, 0.6261], ["O", 0.5871, 0.766, 0.6842], ["O", 0.882, 0.2257, 0.6252], ["O", 0.0961, 0.9863, 0.7768], ["O", 0.5154, 0.8661, 0.8701], ["O", 0.5074, 0.5659, 0.7137], ["B", 0.1487, 0.9305, 0.6392], ["O", 0.0777, 0.979, 0.6246], ["O", 0.6018, 0.2616, 0.8797], ["B", 0.5164, 0.0568, 0.7041], ["O", 0.6883, 0.3574, 0.7693], ["O", 0.8396, 0.1926, 0.9606], ["O", 0.1663, 0.8919, 0.8717], ["O", 0.7966, 0.2197, 0.8577], ["O", 0.2072, 0.4146, 0.9221], ["O", 0.6334, 0.6638, 0.8032], ["O", 0.9424, 0.7334, 0.7041], ["Si", 0.8135, 0.2832, 0.8262], ["B", 0.0089, 0.5649, 0.9304], ["O", 0.42, 0.0746, 0.6884], ["O", 0.4501, 0.3494, 0.7327], ["Si", 0.7755, 0.6686, 0.8139], ["O", 0.1337, 0.4778, 0.7413], ["O", 0.7816, 0.5349, 0.8035], ["O", 0.9569, 0.6515, 0.9276], ["O", 0.3511, 0.6619, 0.9012], ["O", 0.8623, 0.5273, 0.8626], ["O", 0.8163, 0.3163, 0.9126], ["O", 0.3439, 0.8638, 0.8398], ["O", 0.7034, 0.4005, 0.6949], ["O", 0.7316, 0.768, 0.7212], ["O", 0.1343, 0.8427, 0.7363], ["Si", 0.6788, 0.6281, 0.6385], ["B", 0.8912, 0.7139, 0.9403], ["B", 0.2995, 0.9607, 0.6802], ["O", 0.1819, 0.9755, 0.9213], ["B", 0.2193, 0.4398, 0.9507], ["O", 0.8178, 0.6465, 0.6239], ["O", 0.9501, 0.4376, 0.8275], ["O", 0.1647, 0.3203, 0.9656], ["B", 0.2456, 0.5318, 0.8434], ["O", 0.2998, 0.6934, 0.7223], ["O", 0.6482, 0.8417, 0.9618], ["O", 0.5734, 0.2647, 0.6242]]}, "structure_after_r2scan": {"lattice_angstrom": [[9.567, 5.524, 0.0], [-9.567, 5.524, 0.0], [0.0, 0.0, 47.614]], "sites_fractional": [["Ga", 0.9989, 0.4963, 0.5839], ["Ga", 0.1649, 0.8347, 0.5871], ["Ga", 0.0114, 0.9976, 0.5907], ["Ga", 0.1697, 0.3338, 0.5894], ["Ga", 0.3328, 0.6678, 0.5905], ["Ga", 0.3348, 0.1767, 0.5905], ["Ga", 0.5024, 0.5061, 0.5874], ["Ga", 0.6706, 0.8337, 0.5907], ["Ga", 0.4977, 0.0005, 0.5917], ["Ga", 0.6557, 0.3264, 0.5906], ["Ga", 0.8326, 0.6649, 0.5873], ["Ga", 0.8397, 0.1747, 0.5909], ["N", 0.1647, 0.6669, 0.5751], ["N", 0.3338, 0.0067, 0.5767], ["N", 0.1677, 0.1672, 0.5755], ["N", 0.3331, 0.5043, 0.5761], ["N", 0.5041, 0.835, 0.5774], ["N", 0.4982, 0.3376, 0.5747], ["N", 0.67, 0.6732, 0.5742], ["N", 0.8405, 0.0029, 0.5797], ["N", 0.666, 0.1639, 0.5774], ["N", 0.8282, 0.4922, 0.5766], ["N", 0.9987, 0.8295, 0.5745], ["N", 0.0058, 0.3347, 0.5744], ["Ga", 0.1676, 0.6675, 0.534], ["Ga", 0.3346, 0.0025, 0.5352], ["Ga", 0.1674, 0.1667, 0.5349], ["Ga", 0.333, 0.5007, 0.535], ["Ga", 0.5011, 0.8339, 0.5357], ["Ga", 0.4992, 0.3334, 0.5344], ["Ga", 0.6667, 0.668, 0.534], ["Ga", 0.8345, 0.0002, 0.5361], ["Ga", 0.666, 0.1658, 0.5358], ["Ga", 0.8311, 0.4984, 0.5344], ["Ga", 0.9999, 0.8333, 0.5341], ["Ga", 0.0011, 0.3323, 0.5338], ["N", 0.0, 0.5, 0.5213], ["N", 0.1667, 0.8333, 0.5213], ["N", 0.0, 0.0, 0.5213], ["N", 0.1667, 0.3333, 0.5213], ["N", 0.3333, 0.6667, 0.5213], ["N", 0.3333, 0.1667, 0.5213], ["N", 0.5, 0.5, 0.5213], ["N", 0.6667, 0.8333, 0.5213], ["N", 0.5, 0.0, 0.5213], ["N", 0.6667, 0.3333, 0.5213], ["N", 0.8333, 0.6667, 0.5213], ["N", 0.8333, 0.1667, 0.5213], ["Ga", 0.0, 0.5, 0.4802], ["Ga", 0.1667, 0.8333, 0.4802], ["Ga", 0.0, 0.0, 0.4802], ["Ga", 0.1667, 0.3333, 0.4802], ["Ga", 0.3333, 0.6667, 0.4802], ["Ga", 0.3333, 0.1667, 0.4802], ["Ga", 0.5, 0.5, 0.4802], ["Ga", 0.6667, 0.8333, 0.4802], ["Ga", 0.5, 0.0, 0.4802], ["Ga", 0.6667, 0.3333, 0.4802], ["Ga", 0.8333, 0.6667, 0.4802], ["Ga", 0.8333, 0.1667, 0.4802], ["N", 0.1667, 0.6667, 0.4667], ["N", 0.3333, 1.0, 0.4667], ["N", 0.1667, 0.1667, 0.4667], ["N", 0.3333, 0.5, 0.4667], ["N", 0.5, 0.8333, 0.4667], ["N", 0.5, 0.3333, 0.4667], ["N", 0.6667, 0.6667, 0.4667], ["N", 0.8333, 1.0, 0.4667], ["N", 0.6667, 0.1667, 0.4667], ["N", 0.8333, 0.5, 0.4667], ["N", 0.0, 0.8333, 0.4667], ["N", 1.0, 0.3333, 0.4667], ["Ga", 0.1667, 0.6667, 0.4256], ["Ga", 0.3333, 1.0, 0.4256], ["Ga", 0.1667, 0.1667, 0.4256], ["Ga", 0.3333, 0.5, 0.4256], ["Ga", 0.5, 0.8333, 0.4256], ["Ga", 0.5, 0.3333, 0.4256], ["Ga", 0.6667, 0.6667, 0.4256], ["Ga", 0.8333, 1.0, 0.4256], ["Ga", 0.6667, 0.1667, 0.4256], ["Ga", 0.8333, 0.5, 0.4256], ["Ga", 0.0, 0.8333, 0.4256], ["Ga", 1.0, 0.3333, 0.4256], ["N", 0.0, 0.5, 0.4122], ["N", 0.1667, 0.8333, 0.4122], ["N", 0.0, 0.0, 0.4122], ["N", 0.1667, 0.3333, 0.4122], ["N", 0.3333, 0.6667, 0.4122], ["N", 0.3333, 0.1667, 0.4122], ["N", 0.5, 0.5, 0.4122], ["N", 0.6667, 0.8333, 0.4122], ["N", 0.5, 0.0, 0.4122], ["N", 0.6667, 0.3333, 0.4122], ["N", 0.8333, 0.6667, 0.4122], ["N", 0.8333, 0.1667, 0.4122], ["Ga", 0.0, 0.5, 0.3711], ["Ga", 0.1667, 0.8333, 0.3711], ["Ga", 0.0, 0.0, 0.3711], ["Ga", 0.1667, 0.3333, 0.3711], ["Ga", 0.3333, 0.6667, 0.3711], ["Ga", 0.3333, 0.1667, 0.3711], ["Ga", 0.5, 0.5, 0.3711], ["Ga", 0.6667, 0.8333, 0.3711], ["Ga", 0.5, 0.0, 0.3711], ["Ga", 0.6667, 0.3333, 0.3711], ["Ga", 0.8333, 0.6667, 0.3711], ["Ga", 0.8333, 0.1667, 0.3711], ["N", 0.1667, 0.6667, 0.3576], ["N", 0.3333, 1.0, 0.3576], ["N", 0.1667, 0.1667, 0.3576], ["N", 0.3333, 0.5, 0.3576], ["N", 0.5, 0.8333, 0.3576], ["N", 0.5, 0.3333, 0.3576], ["N", 0.6667, 0.6667, 0.3576], ["N", 0.8333, 1.0, 0.3576], ["N", 0.6667, 0.1667, 0.3576], ["N", 0.8333, 0.5, 0.3576], ["N", 0.0, 0.8333, 0.3576], ["N", 1.0, 0.3333, 0.3576], ["H", 0.3333, 1.0, 0.3362], ["H", 0.1667, 0.1667, 0.3362], ["H", 0.3333, 0.5, 0.3362], ["H", 0.5, 0.8333, 0.3362], ["H", 0.6667, 0.6667, 0.3362], ["H", 0.6667, 0.1667, 0.3362], ["H", 0.8333, 0.5, 0.3362], ["H", 0.0, 0.8333, 0.3362], ["H", 1.0, 0.3333, 0.3362], ["Ga", 0.9989, 0.4988, 0.9983], ["Ga", 0.1725, 0.8462, 0.9992], ["Ga", 0.9987, 0.9957, 0.0032], ["Ga", 0.1675, 0.3294, 0.0022], ["Ga", 0.3257, 0.6512, 0.9978], ["Ga", 0.3387, 0.1654, 0.9952], ["Ga", 0.4965, 0.4944, 0.0023], ["Ga", 0.6598, 0.8328, 0.9999], ["Ga", 0.502, 0.9946, 0.9999], ["Ga", 0.6651, 0.326, 0.9996], ["Ga", 0.8195, 0.6585, 0.0002], ["Ga", 0.8332, 0.1673, 0.9987], ["N", 0.1641, 0.67, 0.0104], ["N", 0.3416, 0.0049, 0.0137], ["N", 0.1684, 0.1593, 0.0127], ["N", 0.3327, 0.4955, 0.0154], ["N", 0.4888, 0.8208, 0.0138], ["N", 0.5028, 0.3301, 0.0141], ["N", 0.6634, 0.668, 0.0138], ["N", 0.8341, 0.0005, 0.0127], ["N", 0.6676, 0.1623, 0.014], ["N", 0.8333, 0.5, 0.0123], ["N", 0.9925, 0.8251, 0.0123], ["N", 0.0004, 0.3357, 0.0134], ["Ga", 0.1669, 0.6673, 0.053], ["Ga", 0.336, 0.0025, 0.0539], ["Ga", 0.169, 0.1663, 0.0542], ["Ga", 0.3339, 0.5007, 0.0552], ["Ga", 0.4975, 0.8314, 0.0541], ["Ga", 0.5001, 0.3318, 0.0542], ["Ga", 0.6661, 0.6672, 0.0546], ["Ga", 0.8327, 0.0007, 0.0543], ["Ga", 0.6663, 0.1659, 0.0542], ["Ga", 0.8332, 0.4995, 0.0539], ["Ga", 0.9991, 0.8312, 0.0544], ["Ga", 0.9996, 0.3339, 0.0542], ["N", 0.0, 0.5, 0.068], ["N", 0.1667, 0.8333, 0.068], ["N", 0.0, 0.0, 0.068], ["N", 0.1667, 0.3333, 0.068], ["N", 0.3333, 0.6667, 0.068], ["N", 0.3333, 0.1667, 0.068], ["N", 0.5, 0.5, 0.068], ["N", 0.6667, 0.8333, 0.068], ["N", 0.5, 0.0, 0.068], ["N", 0.6667, 0.3333, 0.068], ["N", 0.8333, 0.6667, 0.068], ["N", 0.8333, 0.1667, 0.068], ["Ga", 0.0, 0.5, 0.1091], ["Ga", 0.1667, 0.8333, 0.1091], ["Ga", 0.0, 0.0, 0.1091], ["Ga", 0.1667, 0.3333, 0.1091], ["Ga", 0.3333, 0.6667, 0.1091], ["Ga", 0.3333, 0.1667, 0.1091], ["Ga", 0.5, 0.5, 0.1091], ["Ga", 0.6667, 0.8333, 0.1091], ["Ga", 0.5, 0.0, 0.1091], ["Ga", 0.6667, 0.3333, 0.1091], ["Ga", 0.8333, 0.6667, 0.1091], ["Ga", 0.8333, 0.1667, 0.1091], ["N", 0.1667, 0.6667, 0.1225], ["N", 0.3333, 1.0, 0.1225], ["N", 0.1667, 0.1667, 0.1225], ["N", 0.3333, 0.5, 0.1225], ["N", 0.5, 0.8333, 0.1225], ["N", 0.5, 0.3333, 0.1225], ["N", 0.6667, 0.6667, 0.1225], ["N", 0.8333, 1.0, 0.1225], ["N", 0.6667, 0.1667, 0.1225], ["N", 0.8333, 0.5, 0.1225], ["N", 0.0, 0.8333, 0.1225], ["N", 1.0, 0.3333, 0.1225], ["Ga", 0.1667, 0.6667, 0.1636], ["Ga", 0.3333, 1.0, 0.1636], ["Ga", 0.1667, 0.1667, 0.1636], ["Ga", 0.3333, 0.5, 0.1636], ["Ga", 0.5, 0.8333, 0.1636], ["Ga", 0.5, 0.3333, 0.1636], ["Ga", 0.6667, 0.6667, 0.1636], ["Ga", 0.8333, 1.0, 0.1636], ["Ga", 0.6667, 0.1667, 0.1636], ["Ga", 0.8333, 0.5, 0.1636], ["Ga", 0.0, 0.8333, 0.1636], ["Ga", 1.0, 0.3333, 0.1636], ["N", 0.0, 0.5, 0.1771], ["N", 0.1667, 0.8333, 0.1771], ["N", 0.0, 0.0, 0.1771], ["N", 0.1667, 0.3333, 0.1771], ["N", 0.3333, 0.6667, 0.1771], ["N", 0.3333, 0.1667, 0.1771], ["N", 0.5, 0.5, 0.1771], ["N", 0.6667, 0.8333, 0.1771], ["N", 0.5, 0.0, 0.1771], ["N", 0.6667, 0.3333, 0.1771], ["N", 0.8333, 0.6667, 0.1771], ["N", 0.8333, 0.1667, 0.1771], ["Ga", 0.0, 0.5, 0.2182], ["Ga", 0.1667, 0.8333, 0.2182], ["Ga", 0.0, 0.0, 0.2182], ["Ga", 0.1667, 0.3333, 0.2182], ["Ga", 0.3333, 0.6667, 0.2182], ["Ga", 0.3333, 0.1667, 0.2182], ["Ga", 0.5, 0.5, 0.2182], ["Ga", 0.6667, 0.8333, 0.2182], ["Ga", 0.5, 0.0, 0.2182], ["Ga", 0.6667, 0.3333, 0.2182], ["Ga", 0.8333, 0.6667, 0.2182], ["Ga", 0.8333, 0.1667, 0.2182], ["N", 0.1667, 0.6667, 0.2316], ["N", 0.3333, 1.0, 0.2316], ["N", 0.1667, 0.1667, 0.2316], ["N", 0.3333, 0.5, 0.2316], ["N", 0.5, 0.8333, 0.2316], ["N", 0.5, 0.3333, 0.2316], ["N", 0.6667, 0.6667, 0.2316], ["N", 0.8333, 1.0, 0.2316], ["N", 0.6667, 0.1667, 0.2316], ["N", 0.8333, 0.5, 0.2316], ["N", 0.0, 0.8333, 0.2316], ["N", 1.0, 0.3333, 0.2316], ["H", 0.3333, 1.0, 0.2531], ["H", 0.1667, 0.1667, 0.2531], ["H", 0.3333, 0.5, 0.2531], ["H", 0.5, 0.8333, 0.2531], ["H", 0.6667, 0.6667, 0.2531], ["H", 0.6667, 0.1667, 0.2531], ["H", 0.8333, 0.5, 0.2531], ["H", 0.0, 0.8333, 0.2531], ["H", 1.0, 0.3333, 0.2531], ["O", 0.5139, 0.9753, 0.9627], ["B", 0.6374, 0.4635, 0.6787], ["O", 0.068, 0.6517, 0.7253], ["B", 0.3627, 0.8487, 0.713], ["O", 0.3004, 0.7, 0.6268], ["B", 0.6404, 0.2868, 0.7624], ["O", 0.8744, 0.9148, 0.6744], ["B", 0.5207, 0.5405, 0.7421], ["O", 0.6874, 0.3335, 0.8187], ["O", 0.7034, 0.3333, 0.9622], ["O", 0.9947, 0.2322, 0.6749], ["B", 0.4917, 0.9675, 0.8847], ["Si", 0.7142, 0.2299, 0.8851], ["O", 0.4853, 0.9648, 0.7201], ["B", 0.1178, 0.2708, 0.689], ["Si", 0.8199, 0.312, 0.9464], ["B", 0.4837, 0.3688, 0.9503], ["O", 0.8696, 0.2618, 0.8005], ["O", 0.2047, 0.961, 0.968], ["B", 0.0596, 0.7696, 0.7235], ["O", 0.6249, 0.0656, 0.8921], ["O", 0.7756, 0.6356, 0.9049], ["Si", 0.7281, 0.9015, 0.6647], ["O", 0.5317, 0.5381, 0.6247], ["B", 0.4114, 0.2653, 0.7469], ["Si", 0.1259, 0.0213, 0.7465], ["O", 0.2726, 0.1622, 0.7462], ["B", 0.8334, 0.2436, 0.7728], ["B", 0.4474, 0.3641, 0.8252], ["O", 0.5877, 0.6208, 0.7646], ["O", 0.5696, 0.6632, 0.9206], ["O", 0.8903, 0.8561, 0.8122], ["B", 0.6273, 0.7391, 0.7095], ["O", 0.498, 0.3757, 0.8519], ["O", 0.2878, 0.854, 0.6895], ["Si", 0.1646, 0.8829, 0.8385], ["O", 0.5165, 0.4932, 0.9644], ["O", 0.7017, 0.206, 0.7633], ["O", 0.9732, 0.4711, 0.9551], ["O", 0.1424, 0.4876, 0.8701], ["B", 0.5609, 0.8942, 0.9508], ["O", 0.3775, 0.9707, 0.8954], ["B", 0.6784, 0.4383, 0.8016], ["O", 0.9812, 0.8888, 0.9489], ["O", 0.1793, 0.3222, 0.627], ["O", 0.0427, 0.7246, 0.8381], ["O", 0.4394, 0.9519, 0.6285], ["Si", 0.652, 0.5843, 0.9288], ["B", 0.9488, 0.5908, 0.8449], ["B", 0.2435, 0.2787, 0.6447], ["O", 0.1365, 0.3086, 0.7162], ["O", 0.2249, 0.2697, 0.6728], ["Si", 0.0942, 0.3467, 0.7471], ["O", 0.308, 0.3174, 0.82], ["B", 0.3189, 0.8288, 0.6304], ["O", 0.2148, 0.994, 0.665], ["Si", 0.2768, 0.036, 0.8923], ["O", 0.2705, 0.5775, 0.962], ["B", 0.1301, 0.9557, 0.9449], ["O", 0.6565, 0.1902, 0.7055], ["O", 0.7621, 0.7046, 0.8575], ["O", 0.689, 0.8056, 0.6341], ["Si", 0.9066, 0.8798, 0.7063], ["O", 0.3459, 0.2434, 0.6311], ["O", 0.7818, 0.6605, 0.9562], ["O", 0.3641, 0.1994, 0.8848], ["O", 0.5589, 0.4129, 0.9254], ["Si", 0.2575, 0.4081, 0.8018], ["O", 0.0269, 0.0214, 0.7204], ["O", 0.5072, 0.2222, 0.7501], ["O", 0.4015, 0.2385, 0.9598], ["O", 0.1634, 0.4406, 0.8227], ["B", 0.3609, 0.8089, 0.8469], ["O", 0.9275, 0.2575, 0.7519], ["O", 0.1115, 0.6086, 0.9145], ["O", 0.1712, 0.3245, 0.7737], ["B", 0.7254, 0.3122, 0.6914], ["O", 0.3894, 0.555, 0.7923], ["Si", 0.2018, 0.5395, 0.9011], ["O", 0.5328, 0.4082, 0.8027], ["O", 0.8162, 0.3221, 0.6709], ["O", 0.5042, 0.8376, 0.925], ["B", 0.7989, 0.6354, 0.8763], ["O", 0.6821, 0.6014, 0.6715], ["B", 0.4864, 0.2973, 0.6415], ["B", 0.4904, 0.287, 0.8725], ["B", 0.0171, 0.9321, 0.7999], ["B", 0.4823, 0.7127, 0.915], ["O", 0.7419, 0.0493, 0.6574], ["B", 0.5316, 0.6162, 0.7907], ["B", 0.1758, 0.631, 0.7328], ["O", 0.1402, 0.9599, 0.812], ["O", 0.517, 0.3621, 0.6662], ["Si", 0.8632, 0.2167, 0.6579], ["O", 0.2973, 0.6719, 0.8397], ["O", 0.1881, 0.8385, 0.6275], ["O", 0.604, 0.8029, 0.6859], ["O", 0.8859, 0.2576, 0.6249], ["O", 0.0271, 0.9872, 0.7734], ["O", 0.4727, 0.87, 0.8647], ["O", 0.5264, 0.6104, 0.7171], ["B", 0.1576, 0.9407, 0.64], ["O", 0.0863, 0.9867, 0.6247], ["O", 0.6091, 0.2879, 0.8802], ["B", 0.5209, 0.0898, 0.7078], ["O", 0.7051, 0.4193, 0.7719], ["O", 0.8449, 0.1961, 0.9611], ["O", 0.1632, 0.9565, 0.8676], ["O", 0.8039, 0.249, 0.8568], ["O", 0.1771, 0.4177, 0.9227], ["O", 0.6146, 0.6916, 0.8126], ["O", 0.9624, 0.7692, 0.7053], ["Si", 0.8253, 0.3288, 0.8268], ["B", 0.0327, 0.5903, 0.9369], ["O", 0.4202, 0.1016, 0.6921], ["O", 0.4443, 0.3989, 0.7409], ["Si", 0.7621, 0.7068, 0.8229], ["O", 0.1489, 0.5112, 0.745], ["O", 0.7775, 0.5807, 0.8104], ["O", 0.0103, 0.6964, 0.9451], ["O", 0.367, 0.6401, 0.8986], ["O", 0.865, 0.5643, 0.8682], ["O", 0.8126, 0.308, 0.9127], ["O", 0.3147, 0.8927, 0.8352], ["O", 0.7107, 0.4276, 0.6959], ["O", 0.7564, 0.8087, 0.7218], ["O", 0.1462, 0.8862, 0.7391], ["Si", 0.678, 0.6447, 0.6393], ["B", 0.9205, 0.7473, 0.9473], ["B", 0.3084, 0.983, 0.6825], ["O", 0.1831, 0.0104, 0.92], ["B", 0.2133, 0.4427, 0.9506], ["O", 0.8157, 0.6591, 0.6248], ["O", 0.9542, 0.4879, 0.8306], ["O", 0.1832, 0.3262, 0.9651], ["B", 0.2006, 0.5351, 0.844], ["O", 0.3132, 0.7301, 0.7279], ["O", 0.6499, 0.8568, 0.963], ["O", 0.575, 0.2753, 0.6254]]}, "definitions": "The barrier for holes is the channel's valence edge less the insulator's, and that for electrons is the insulator's conduction edge less the channel's. By our own rule, the glass's valence edge passes over one filled level for every 20 anions, which in oxides usually puts it 0.2 to 0.7 eV under the highest, and with nitrogen can put it further. Its conduction edge passes over up to as many empty levels that are spread over fewer than ten atoms.", "run_times": ["r²SCAN and HSE06 on the channel's crystal (4 atoms): 11 s on 16 vCPUs (Intel Xeon).", "melt, quench and vibrations of the glass with PET-MAD, 6 runs (122 atoms): 3,796 to 4,009 s each on 4 vCPUs (AMD EPYC).", "r²SCAN relaxation of the glass in the DFT code, 6 runs (122 atoms): 417 to 1,192 s each on 16 vCPUs (AMD EPYC, Intel Xeon).", "levels of the glass in the DFT code, once with HSE06 and twice with dielectric-dependent PBE0, 6 runs (122 atoms): 204 to 392 s each on 16 vCPUs (AMD EPYC).", "melt and quench of the insulator on the channel with PET-MAD, 10 runs (307 atoms): 1,532 to 2,630 s each on 16 vCPUs (AMD EPYC).", "r²SCAN relaxation of the stack in the DFT code, 10 runs (397 atoms): 406 to 893 s each on 16 vCPUs (AMD EPYC, Intel Xeon)."]}